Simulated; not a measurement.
{"formula": "TiPt4In", "space_group": "Cmcm", "property": "Bader charges", "method": {"name": "r²SCAN, with Bader's analysis of the density", "program": "our DFT code", "known_error": "In our tests on over 100 crystals, our DFT code's and VASP's mean charges of an element differed by 0.01 e in the median, and by about 0.3 e at most, in perchlorates, where our DFT code's match a calculation with all the electrons."}, "notes": ["Sites are numbered by element in the order of the structure's list, and are given only where an element's atoms differ by 0.05 e or more.", "A Bader charge is not an oxidation state: in a salt it's usually smaller, and in an alloy it also counts how the atoms share the space.", "Our own script averages the atoms' charges, and gives any maximum of the density on a bond between two like atoms of a non-metal or metalloid to those atoms.", "Electrons between the atoms, as in an electride, count as an atom's unless the density has a maximum there.", "The values leave out spin–orbit coupling."], "values": {"mean_charges_e": {"Ti": 1.69, "Pt": -0.65, "In": 0.9}, "charges_of_unlike_sites_e": {"Pt1": -0.5, "Pt2": -0.49, "Pt3": -0.8}, "mean_basin_volumes_Å3": {"Ti": 9.1, "Pt": 18.7, "In": 17.0}}, "structure": {"cell": {"a": 3.884, "b": 18.891, "c": 5.511}, "sites": [["Ti", "4c", 0, 0.4219, 0.25], ["Pt", "4a", 0, 0, 0], ["Pt", "4c", 0, 0.5701, 0.25], ["Pt", "8f", 0, 0.147, 0.5031], ["In", "4c", 0, 0.7286, 0.25]], "relaxed_in": "r²SCAN", "starting_structure": "a calculated one from the Alexandria database"}, "ground_state": {"method": "r²SCAN", "program": "our DFT code", "energy_above_hull_meV_per_atom": 54, "magnetic_order": "none"}, "run_times": {"this_property": ["Our DFT code, r²SCAN single point with Bader charges (12 atoms, 450 k-points): 12 s on 16 vCPUs (Intel Xeon)."]}}